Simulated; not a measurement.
{"material": "amorphous B₀.₆Ti₀.₄O₁.₇ on GaAs", "family": "amorphous insulators on silicon, germanium and other cubic channels", "design": {"channel": "GaAs", "host": "B", "guest": "Ti", "share": 0.4, "nitrogen": 0}, "what": "one cell of amorphous B₀.₆Ti₀.₄O₁.₇", "formula": "Ti17B26O73", "method": "Quenched from the melt with the learned potential PET-MAD, which also gave the vibrations, and relaxed with its cell in r²SCAN (our DFT code). The gap with vibrations is from one snapshot, so its difference from the gap at rest is noisy. A gap is at Γ. It passes over one filled level for every 20 anions, and up to as many empty ones that are spread over fewer than ten atoms. The optical permittivity is from r²SCAN in VASP.", "check_against_measurements": {"summary": "This method failed its check, against internal photoemission from one group on 12 channels and photoemission from seven groups on silicon. Between channels, a change in the insulator's conduction edge over the channel's valence edge was 0.68 eV off (root mean square), where 0.5 was allowed and predicting no change gives 0.70. A change of insulator was 0.69 eV off for electrons, against 0.64, and 0.87 for holes, against 0.92. Without silica, both were about twice as far off as predicting no change. Against internal photoemission, the conduction edges of insulators other than silica lay 0.5 eV too low on silicon, on average, and 0.5 eV too high on germanium. Barriers for holes were 0.7 eV too high on average, and Al₂O₃'s and HfO₂'s on silicon 0.9 to 2.3 eV too high. Nine of the alloy channels weren't compared, SiGe among them. The channel's gap, which the barrier for electrons subtracts, is unchecked, as are the density, the permittivity and the bonds.", "properties": {}}, "caveats": ["By our own rule, a cell is partly crystallised if its cations' strongest Bragg peak is over half a perfect crystal's. Glassy ones have 0.15 to 0.4 of it, and some lie between.", "The hybrid's gaps of these glasses can miss those of real films by about 2 eV either way. Silica's is 9.9 eV against a measured 8.9 (Afanas'ev and Stesmans, 2000)."], "quench_ps": 14.4, "partly_crystallised": false, "density_g_cm3": 2.232, "optical_permittivity_zz": 2.867, "gap_ev": {"r2scan": 3.969, "hse06": 5.242, "dielectric_dependent_pbe0": 7.046, "dielectric_dependent_pbe0_with_vibrations": 6.48}, "cations": {"B": {"anions_around": 3.038, "median_bond_angstrom": 1.368}, "Ti": {"anions_around": 4.706, "median_bond_angstrom": 1.84}}, "largest_force_left_ev_angstrom": 0.033, "structure_from_learned_potential": {"lattice_angstrom": [[11.877, 0.0, 0.0], [0.0, 11.877, 0.0], [0.0, 0.0, 11.877]], "sites_fractional": [["O", 0.0123, 0.3302, 0.6943], ["O", 0.3287, 0.4986, 0.9089], ["O", 0.6301, 0.4544, 0.1175], ["O", 0.1412, 0.4133, 0.0513], ["O", 0.499, 0.8341, 0.2397], ["O", 0.5549, 0.2293, 0.9904], ["O", 0.4067, 0.6748, 0.8531], ["Ti", 0.7589, 0.608, 0.3525], ["O", 0.6303, 0.0012, 0.8769], ["O", 0.4118, 0.3537, 0.4544], ["O", 0.8986, 0.8613, 0.5338], ["O", 0.4638, 0.1705, 0.8234], ["O", 0.3591, 0.8751, 0.4418], ["O", 0.0693, 0.6709, 0.8712], ["B", 0.5581, 0.1986, 0.8815], ["O", 0.8033, 0.9118, 0.7546], ["Ti", 0.4397, 0.2084, 0.0886], ["B", 0.2477, 0.8992, 0.4268], ["O", 0.7465, 0.124, 0.0966], ["O", 0.0127, 0.9197, 0.3133], ["O", 0.6237, 0.5838, 0.8579], ["Ti", 0.9137, 0.3672, 0.3486], ["Ti", 0.4055, 0.407, 0.2997], ["B", 0.1132, 0.9083, 0.2581], ["Ti", 0.4495, 0.9111, 0.118], ["O", 0.7642, 0.3224, 0.053], ["B", 0.1934, 0.5474, 0.6737], ["O", 0.712, 0.1152, 0.3277], ["O", 0.7379, 0.704, 0.0085], ["B", 0.763, 0.0264, 0.1602], ["B", 0.9858, 0.0953, 0.7716], ["B", 0.5504, 0.5369, 0.1399], ["O", 0.8631, 0.6999, 0.4228], ["O", 0.0748, 0.8062, 0.7178], ["Ti", 0.6411, 0.8438, 0.2915], ["O", 0.8127, 0.2561, 0.2316], ["B", 0.9035, 0.9374, 0.2818], ["O", 0.1792, 0.9227, 0.5163], ["O", 0.6559, 0.2855, 0.6315], ["O", 0.4416, 0.9415, 0.8252], ["Ti", 0.7414, 0.0504, 0.7827], ["O", 0.6976, 0.7044, 0.2523], ["B", 0.7852, 0.2028, 0.3317], ["O", 0.8812, 0.1114, 0.8136], ["O", 0.2109, 0.8994, 0.3174], ["B", 0.6092, 0.5134, 0.7691], ["O", 0.66, 0.212, 0.8191], ["O", 0.1672, 0.3382, 0.821], ["O", 0.2876, 0.5794, 0.7287], ["Ti", 0.6185, 0.6583, 0.57], ["B", 0.0168, 0.6347, 0.1228], ["B", 0.6548, 0.3038, 0.7438], ["B", 0.3395, 0.583, 0.8322], ["O", 0.4803, 0.9917, 0.6111], ["O", 0.533, 0.8642, 0.9968], ["O", 0.0147, 0.0012, 0.7072], ["O", 0.8378, 0.247, 0.4214], ["Ti", 0.9238, 0.8654, 0.6828], ["O", 0.1094, 0.6683, 0.0639], ["O", 0.4479, 0.288, 0.2204], ["B", 0.8485, 0.6313, 0.6741], ["B", 0.7728, 0.2327, 0.1226], ["O", 0.7499, 0.682, 0.6426], ["O", 0.1804, 0.4621, 0.6008], ["O", 0.4925, 0.7601, 0.6119], ["O", 0.0343, 0.3328, 0.259], ["B", 0.1938, 0.8692, 0.0667], ["B", 0.046, 0.6937, 0.7573], ["O", 0.8081, 0.516, 0.0432], ["O", 0.8235, 0.8833, 0.349], ["O", 0.305, 0.8762, 0.0866], ["O", 0.8805, 0.5268, 0.6481], ["O", 0.5831, 0.8066, 0.822], ["Ti", 0.1234, 0.4384, 0.1993], ["O", 0.0354, 0.5644, 0.2116], ["B", 0.8636, 0.8122, 0.4374], ["O", 0.5287, 0.6247, 0.0716], ["Ti", 0.5965, 0.6994, 0.9512], ["O", 0.4409, 0.0628, 0.1279], ["O", 0.9865, 0.4263, 0.4666], ["Ti", 0.2431, 0.3755, 0.9459], ["O", 0.5671, 0.5483, 0.6689], ["O", 0.6176, 0.7891, 0.4502], ["O", 0.7077, 0.09, 0.6363], ["Ti", 0.4311, 0.7933, 0.7531], ["O", 0.6827, 0.9474, 0.1776], ["Ti", 0.405, 0.0718, 0.7196], ["O", 0.2574, 0.048, 0.718], ["O", 0.5808, 0.9853, 0.3959], ["B", 0.6593, 0.1792, 0.5843], ["O", 0.1567, 0.8301, 0.9625], ["B", 0.404, 0.2814, 0.533], ["O", 0.0699, 0.1691, 0.7967], ["O", 0.3929, 0.2092, 0.6085], ["O", 0.1129, 0.8998, 0.1436], ["O", 0.8216, 0.4798, 0.3014], ["O", 0.8733, 0.0073, 0.1975], ["B", 0.8167, 0.6317, 0.0496], ["B", 0.5517, 0.9116, 0.8807], ["Ti", 0.4968, 0.8861, 0.5026], ["B", 0.7331, 0.4336, 0.0707], ["O", 0.6398, 0.4042, 0.7927], ["B", 0.1089, 0.7253, 0.9621], ["O", 0.6052, 0.1673, 0.4836], ["O", 0.9196, 0.703, 0.7355], ["Ti", 0.019, 0.4575, 0.6102], ["O", 0.3185, 0.2611, 0.0143], ["O", 0.6529, 0.5664, 0.4533], ["O", 0.262, 0.4366, 0.2677], ["Ti", 0.1786, 0.9224, 0.67], ["B", 0.6308, 0.0865, 0.4051], ["O", 0.4874, 0.5183, 0.2368], ["O", 0.089, 0.603, 0.6858], ["B", 0.0822, 0.2793, 0.77], ["O", 0.9134, 0.6768, 0.0938], ["O", 0.2909, 0.8278, 0.7011]]}, "structure_after_r2scan": {"lattice_angstrom": [[11.973, 0.297, 0.004], [0.297, 11.84, 0.336], [0.004, 0.336, 11.894]], "sites_fractional": [["O", 0.0078, 0.3248, 0.7086], ["O", 0.3099, 0.4948, 0.9025], ["O", 0.6464, 0.461, 0.1231], ["O", 0.1279, 0.4125, 0.055], ["O", 0.5052, 0.837, 0.2428], ["O", 0.547, 0.2161, 0.9873], ["O", 0.3973, 0.6645, 0.8426], ["Ti", 0.7698, 0.6109, 0.3623], ["O", 0.6198, 0.9924, 0.8649], ["O", 0.4151, 0.3579, 0.452], ["O", 0.9012, 0.8635, 0.5303], ["O", 0.4437, 0.1615, 0.831], ["O", 0.3604, 0.9036, 0.44], ["O", 0.0832, 0.6726, 0.866], ["B", 0.5409, 0.1886, 0.8788], ["O", 0.7994, 0.9098, 0.7475], ["Ti", 0.4388, 0.1973, 0.0925], ["B", 0.248, 0.9205, 0.4216], ["O", 0.7487, 0.1314, 0.0958], ["O", 0.0172, 0.9095, 0.3095], ["O", 0.6285, 0.5731, 0.8678], ["Ti", 0.9192, 0.3668, 0.361], ["Ti", 0.4135, 0.394, 0.2927], ["B", 0.1171, 0.9104, 0.253], ["Ti", 0.4426, 0.8964, 0.1136], ["O", 0.7701, 0.3272, 0.0455], ["B", 0.1915, 0.543, 0.669], ["O", 0.7218, 0.1169, 0.3308], ["O", 0.7441, 0.7035, 0.006], ["B", 0.7678, 0.03, 0.1577], ["B", 0.9736, 0.0892, 0.7804], ["B", 0.5584, 0.5357, 0.1428], ["O", 0.8718, 0.6969, 0.4329], ["O", 0.0781, 0.8077, 0.7054], ["Ti", 0.6456, 0.852, 0.2936], ["O", 0.8187, 0.2567, 0.2272], ["B", 0.9086, 0.9319, 0.2779], ["O", 0.1766, 0.9413, 0.5089], ["O", 0.6419, 0.2932, 0.6246], ["O", 0.4328, 0.9341, 0.8228], ["Ti", 0.7325, 0.0469, 0.7763], ["O", 0.7061, 0.7113, 0.2601], ["B", 0.7928, 0.2034, 0.3293], ["O", 0.8671, 0.1026, 0.8179], ["O", 0.2142, 0.9174, 0.3111], ["B", 0.606, 0.5143, 0.7759], ["O", 0.6356, 0.2033, 0.8076], ["O", 0.1578, 0.3174, 0.8386], ["O", 0.2877, 0.5745, 0.7147], ["Ti", 0.6253, 0.6702, 0.5744], ["B", 0.026, 0.6351, 0.1207], ["B", 0.6347, 0.3028, 0.7377], ["B", 0.3303, 0.5775, 0.8217], ["O", 0.4824, 0.0, 0.6123], ["O", 0.5326, 0.857, 0.9948], ["O", 0.0078, 0.0047, 0.7081], ["O", 0.8423, 0.2427, 0.4199], ["Ti", 0.9241, 0.8711, 0.6782], ["O", 0.1168, 0.6662, 0.06], ["O", 0.4609, 0.2714, 0.2226], ["B", 0.8521, 0.6391, 0.6844], ["B", 0.7785, 0.2366, 0.1199], ["O", 0.7525, 0.6913, 0.6506], ["O", 0.1753, 0.4538, 0.6068], ["O", 0.4915, 0.7701, 0.6068], ["O", 0.0418, 0.3318, 0.2755], ["B", 0.1936, 0.8615, 0.0629], ["B", 0.0521, 0.6957, 0.7522], ["O", 0.8239, 0.5157, 0.0472], ["O", 0.8291, 0.8802, 0.3457], ["O", 0.3039, 0.8514, 0.0857], ["O", 0.8832, 0.5316, 0.6667], ["O", 0.5773, 0.798, 0.8205], ["Ti", 0.126, 0.4333, 0.2034], ["O", 0.0454, 0.5668, 0.216], ["B", 0.8695, 0.8101, 0.439], ["O", 0.5299, 0.6282, 0.0752], ["Ti", 0.6045, 0.6937, 0.9533], ["O", 0.4249, 0.048, 0.1196], ["O", 0.9785, 0.4252, 0.481], ["Ti", 0.2305, 0.3737, 0.952], ["O", 0.5685, 0.5652, 0.6776], ["O", 0.6229, 0.8019, 0.4542], ["O", 0.7096, 0.0985, 0.6285], ["Ti", 0.4285, 0.7883, 0.7481], ["O", 0.6882, 0.9544, 0.1777], ["Ti", 0.3963, 0.0697, 0.7219], ["O", 0.2494, 0.0532, 0.7106], ["O", 0.5805, 0.0001, 0.392], ["B", 0.6548, 0.1894, 0.5764], ["O", 0.1552, 0.8326, 0.9576], ["B", 0.4049, 0.2849, 0.5335], ["O", 0.0547, 0.156, 0.8172], ["O", 0.3912, 0.2143, 0.613], ["O", 0.1156, 0.8982, 0.1393], ["O", 0.827, 0.4819, 0.3055], ["O", 0.8781, 0.0049, 0.1912], ["B", 0.8278, 0.6315, 0.0485], ["B", 0.5448, 0.904, 0.8762], ["Ti", 0.4972, 0.9039, 0.5015], ["B", 0.7456, 0.4381, 0.0703], ["O", 0.6203, 0.3985, 0.7916], ["B", 0.1158, 0.7263, 0.9562], ["O", 0.6042, 0.1799, 0.4745], ["O", 0.9248, 0.709, 0.7376], ["Ti", 0.0156, 0.4547, 0.6227], ["O", 0.316, 0.2652, 0.0293], ["O", 0.6655, 0.5753, 0.4654], ["O", 0.2705, 0.4246, 0.2559], ["Ti", 0.1748, 0.9314, 0.6627], ["B", 0.6339, 0.0967, 0.4018], ["O", 0.4937, 0.508, 0.2365], ["O", 0.0886, 0.6027, 0.6829], ["B", 0.0727, 0.2657, 0.7882], ["O", 0.9216, 0.6771, 0.0877], ["O", 0.2906, 0.8347, 0.6945]]}, "run_times": ["r²SCAN and HSE06 on the channel's crystal in our DFT code (8 atoms): 46 s on 16 vCPUs (Intel Xeon).", "melt, quench and vibrations of the glass with PET-MAD, 6 runs (116 atoms): 2,432 to 7,744 s each on 4 vCPUs (AMD EPYC).", "r²SCAN relaxation of the glass in our DFT code, 6 runs (116 atoms): 230 to 611 s each on 16 vCPUs (AMD EPYC, Intel Xeon).", "levels of the glass in our DFT code, once with HSE06 and twice with dielectric-dependent PBE0, 6 runs (116 atoms): 297 to 753 s each on 16 vCPUs (AMD EPYC, Intel Xeon).", "melt and quench of the insulator on the channel with PET-MAD, 10 runs (254 atoms): 1,194 to 2,046 s each on 16 vCPUs (AMD EPYC, Intel Xeon).", "r²SCAN relaxation of the stack in our DFT code, 10 runs (254 atoms): 349 to 674 s each on 16 vCPUs (AMD EPYC, Intel Xeon)."]}